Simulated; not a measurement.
{"fragment": "C6H6", "formula": "C6H6", "abbreviations": {"C6H6": "benzene, C6H6"}, "face": "Ir(111)", "about": "Part of a network of reactions for the thermal atomic layer deposition of Ir on itself. The slab was cut from the crystal at rev-vdW-DF2's lattice (a = 3.859 Å), and is 11.1 Å thick, with its lowest 67% of atoms held. In rev-vdW-DF2's tests of this slab with Cl, CO and an adatom, a finer k-mesh than the energies' moved an energy of adsorption by up to 0.02 eV (1.0%), a wider cell (where the site was the same) by 0.05 eV (2.3%), and more held layers by 0.06 eV (2.9%), where the percentages are of those energies' mean size.", "method": "Plane-wave PAW DFT. rev-vdW-DF2 made the structures and vibrations, from starts that learned potentials proposed, and r²SCAN+rVV10, optB88-vdW and RPBE are single points on those structures. optB88-vdW is close kin to rev-vdW-DF2, so their agreement shows little, and RPBE has no dispersion, so it binds large fragments too weakly. A star marks what is adsorbed. Each fragment is alone in its cell on a clean face, where a film that grows is crowded and rough. Energies are electronic, with no zero-point energy unless they say so. The slab is Ir96, with its lowest 64 atoms held, in a cell of 1.03 nm² by 27.5 Å, with a dipole correction. Its k-mesh is 2×2 shifted for structures and 3×3 shifted for energies, which are extrapolated from a Gaussian smearing of 0.2 eV. Each energy had a search for lower electronic states. rev-vdW-DF2's also tested for a magnet, and the other methods have spin only where it found one. Free molecules and solids were relaxed in rev-vdW-DF2 too, in cells and meshes of their own, and each method has one cutoff for them and the slab. Atoms count as bonded within 1.22 times the sum of their covalent radii plus 0.1 Å, and hollows of different stacking aren't told apart. Wavenumbers are with the slab held still, so by the reduced mass the stretch of a bond to one of its atoms is too low, by up to about half where that atom is much the lighter.", "search": "The learned potential PET-MAD relaxed 64 starts, which were made by docking it at random sites. It then tried 32 changes to the lowest. Another learned potential relaxed 96 more starts. DFT relaxed 1 of the proposed structures.", "known_errors": ["Against 9 binding energies of H, O and small molecules on Ru, Rh and Ir, derived from measurements, the mean absolute error was 0.33 eV (29% of the mean size) in rev-vdW-DF2, 0.49 (43%) in r²SCAN+rVV10, 0.33 (29%) in optB88-vdW and 0.29 (25%) in RPBE. In rev-vdW-DF2, all of them were too strong. RPBE's error is mostly that of NH₃ and two alkanes, which it binds too weakly or not at all. In rev-vdW-DF2, 7 differences between them of over 0.2 eV (0.61 on average) were 25% off, and 100% had the right sign. So rev-vdW-DF2 missed our pass mark (0.2 eV and 25%, with differences under 50% off and 85% right in sign). Trends between faces are barely tested. No measured case had a halogen, a precursor or a large ligand, or was on Mo or a compound.", "A random 75 early fragments were searched again, about three times as hard and from another seed. In rev-vdW-DF2 that found a state over 0.1 eV lower (3% of a mean formation energy) in 6 of them, by at most 0.8 eV. The larger ones among them had had about 50 to 65 starts on PET-MAD, where later ones have 112."], "first_starts_that_became_something_else_on_PET-MAD": {"cyclo[CCHCHCHCHCH]* + H*": 11}, "adsorption_energy_eV": {"reaction": "C6H6(g) → C6H6*", "rev-vdW-DF2": -2.29, "r²SCAN+rVV10": -2.73, "optB88-vdW": -2.04, "RPBE": -0.5, "range": "2.23 eV, 118% of their mean size (0.69 eV without RPBE)", "signs": "agree"}, "formation_energy_eV": {"reaction": "6 CH4(g) → C6H6* + 9 H2(g)", "rev-vdW-DF2": 4.07, "r²SCAN+rVV10": 4.54, "optB88-vdW": 4.23, "RPBE": 6.5, "range": "2.43 eV, 50% of their mean size (0.47 eV without RPBE)", "signs": "agree"}, "desorption": {"about": "Whole, by detailed balance with an ideal gas, assuming that every collision sticks with no barrier, on 15 sites a nm². It may react sooner. The adsorbate's atoms vibrate harmonically on a rigid slab, with imaginary modes and those under 50 cm⁻¹ raised to that, which understates the entropy of what is loosely bound.", "°C": [200, 300, 400], "rev-vdW-DF2_zero_point_change_on_adsorbing_eV": -0.0, "free_energy_of_adsorption_at_10_Pa_eV": {"rev-vdW-DF2": [-0.94, -0.66, -0.38], "r²SCAN+rVV10": [-1.38, -1.1, -0.82], "optB88-vdW": [-0.69, -0.41, -0.13]}, "log10_rate_constant_per_s": {"rev-vdW-DF2": [-6.0, -1.8, 1.1], "r²SCAN+rVV10": [-10.8, -5.8, -2.3], "optB88-vdW": [-3.4, 0.3, 2.9], "range": [7.4, 6.1, 5.2]}, "unbound_at_this_structure_or_too_weakly_bound_for_a_rate_in": ["RPBE"]}, "in_rev-vdW-DF2": {"bonded": "C to 1 Ir (×6)", "bonds_to_the_slab_Å": {"C1–Ir(s)": [2.2], "C3–Ir(s)": [2.2], "C5–Ir(s)": [2.18], "C7–Ir(s)": [2.2], "C9–Ir(s)": [2.2], "C11–Ir(s)": [2.2]}, "own_bonds_Å": {"C1–C3": 1.44, "C3–C5": 1.48, "C5–C7": 1.48, "C7–C9": 1.44, "C1–C11": 1.48, "C9–C11": 1.48}, "bader_charge_e": -0.1, "bader_charges_e": {"C1": -0.08, "C3": -0.08, "C5": -0.06, "C7": -0.08, "C9": -0.08, "C11": -0.06}, "work_function_eV": {"clean": 5.75, "with_it": 4.57}, "d_band_centre_of_the_bonded_atoms_when_clean_eV": -2.13, "largest_move_of_a_slab_atom_Å": 0.15, "wavenumbers_cm-1": "155 159 172 354 383 396 487 510 545 556 614 823 825 843 861 884 896 908 924 939 1000 1062 1122 1131 1284 1297 1351 1356 1362 1412 2996 2997 3038 3039 3048 3051", "structure_Å": "C1 0.00 0.00 2.18; H2 -0.89 -0.53 2.53; C3 1.24 -0.72 2.18; H4 1.23 -1.75 2.53; C5 2.56 -0.05 2.14; H6 3.32 -0.49 2.80; C7 2.48 1.42 2.18; H8 3.37 1.96 2.53; C9 1.24 2.14 2.18; H10 1.25 3.18 2.53; C11 -0.08 1.47 2.14; H12 -0.86 1.92 2.77; Ir(s) 0.51 -0.55 0.12; Ir(s) 3.28 -0.47 0.12; Ir(s) 1.96 1.97 0.12; Ir(s) -0.80 1.89 0.11"}, "run_times": ["a search for a fragment's poses with the learned potential PET-MAD (108 atoms): 544 s on 16 vCPUs (AMD EPYC).", "relaxations with a learned potential, and not DFT (108 atoms): 20 s on one shared H100.", "rev-vdW-DF2 relaxation of a slab, 2 runs (96 to 108 atoms): 58 to 77 s each on 16 vCPUs (AMD EPYC).", "rev-vdW-DF2 single point on a slab, with a search for lower electronic states, 3 runs (96 to 108 atoms): 30 to 457 s each on 16 vCPUs (AMD EPYC).", "r²SCAN+rVV10 single point on a slab, with a search for lower electronic states, 2 runs (96 to 108 atoms): 206 to 276 s each on 16 vCPUs (AMD EPYC).", "optB88-vdW single point on a slab, with a search for lower electronic states, 2 runs (96 to 108 atoms): 52 to 93 s each on 16 vCPUs (AMD EPYC).", "RPBE single point on a slab, with a search for lower electronic states, 2 runs (96 to 108 atoms): 39 to 69 s each on 16 vCPUs (AMD EPYC).", "rev-vdW-DF2 force constants of an adsorbate by finite differences in the DFT code, 2 runs (108 atoms): 930 to 1,124 s each on 16 vCPUs (AMD EPYC, Intel Xeon)."]}